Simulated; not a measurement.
{"material": "amorphous La₂Si₂O₇ on SiGe", "family": "amorphous insulators on silicon, germanium and other cubic channels", "design": {"channel": "SiGe", "host": "Si", "guest": "La", "share": 0.5, "nitrogen": 0}, "what": "one cell of amorphous La₂Si₂O₇", "formula": "La18O63Si18", "method": "Quenched from the melt with the learned potential PET-MAD, which also gave the vibrations, and relaxed with its cell in r²SCAN (our DFT code). The gap with vibrations is from one snapshot, so its difference from the gap at rest is noisy. A gap is at Γ. It passes over one filled level for every 20 anions, and up to as many empty ones that are spread over fewer than ten atoms. The optical permittivity is from r²SCAN in VASP.", "check_against_measurements": {"summary": "This method failed its check, against internal photoemission from one group on 12 channels and photoemission from seven groups on silicon. Between channels, a change in the insulator's conduction edge over the channel's valence edge was 0.68 eV off (root mean square), where 0.5 was allowed and predicting no change gives 0.70. A change of insulator was 0.69 eV off for electrons, against 0.64, and 0.87 for holes, against 0.92. Without silica, both were about twice as far off as predicting no change. Against internal photoemission, the conduction edges of insulators other than silica lay 0.5 eV too low on silicon, on average, and 0.5 eV too high on germanium. Barriers for holes were 0.7 eV too high on average, and Al₂O₃'s and HfO₂'s on silicon 0.9 to 2.3 eV too high. Nine of the alloy channels weren't compared, SiGe among them. The channel's gap, which the barrier for electrons subtracts, is unchecked, as are the density, the permittivity and the bonds.", "properties": {}}, "caveats": ["By our own rule, a cell is partly crystallised if its cations' strongest Bragg peak is over half a perfect crystal's. Glassy ones have 0.15 to 0.4 of it, and some lie between.", "The hybrid's gaps of these glasses can miss those of real films by about 2 eV either way. Silica's is 9.9 eV against a measured 8.9 (Afanas'ev and Stesmans, 2000)."], "quench_ps": 13.8, "partly_crystallised": false, "density_g_cm3": 4.55, "optical_permittivity_zz": 3.179, "gap_ev": {"r2scan": 4.512, "hse06": 5.646, "dielectric_dependent_pbe0": 6.978, "dielectric_dependent_pbe0_with_vibrations": 6.435}, "cations": {"La": {"anions_around": 7.167, "median_bond_angstrom": 2.53}, "Si": {"anions_around": 4.0, "median_bond_angstrom": 1.628}}, "largest_force_left_ev_angstrom": 0.042, "structure_from_learned_potential": {"lattice_angstrom": [[11.354, 0.0, 0.0], [0.0, 11.354, 0.0], [0.0, 0.0, 11.354]], "sites_fractional": [["La", 0.0711, 0.3019, 0.4969], ["La", 0.2618, 0.7314, 0.3368], ["La", 0.7741, 0.0438, 0.1319], ["Si", 0.2145, 0.453, 0.6821], ["Si", 0.2787, 0.3512, 0.0444], ["O", 0.7048, 0.9385, 0.6596], ["O", 0.3941, 0.8937, 0.3452], ["La", 0.5882, 0.5313, 0.3333], ["O", 0.5206, 0.4125, 0.5093], ["O", 0.9699, 0.1498, 0.38], ["O", 0.3563, 0.0733, 0.1936], ["O", 0.1653, 0.4294, 0.9954], ["O", 0.8691, 0.1181, 0.9616], ["La", 0.1433, 0.0889, 0.217], ["O", 0.2544, 0.3432, 0.6063], ["O", 0.2398, 0.1521, 0.7631], ["O", 0.6358, 0.3842, 0.1569], ["O", 0.1051, 0.8464, 0.005], ["Si", 0.049, 0.8367, 0.1374], ["O", 0.1237, 0.6406, 0.8765], ["Si", 0.7502, 0.8042, 0.3104], ["O", 0.2327, 0.294, 0.1651], ["La", 0.022, 0.5265, 0.2151], ["O", 0.766, 0.8878, 0.8826], ["Si", 0.1982, 0.04, 0.6804], ["O", 0.3111, 0.7709, 0.7486], ["Si", 0.3647, 0.5798, 0.1044], ["Si", 0.3425, 0.8393, 0.6248], ["O", 0.7836, 0.3163, 0.835], ["O", 0.4756, 0.7995, 0.5993], ["O", 0.918, 0.8692, 0.7137], ["O", 0.991, 0.7111, 0.1532], ["O", 0.1087, 0.085, 0.5815], ["O", 0.5257, 0.1338, 0.4458], ["O", 0.5699, 0.9989, 0.2387], ["Si", 0.1703, 0.5105, 0.8742], ["Si", 0.9609, 0.7189, 0.4373], ["O", 0.7729, 0.9247, 0.3886], ["O", 0.3616, 0.0284, 0.9148], ["O", 0.6121, 0.1443, 0.0151], ["Si", 0.8231, 0.3416, 0.7009], ["O", 0.8577, 0.4383, 0.0717], ["O", 0.4586, 0.6177, 0.2055], ["O", 0.1443, 0.9391, 0.7647], ["La", 0.4906, 0.6572, 0.7778], ["La", 0.298, 0.8328, 0.9534], ["Si", 0.2679, 0.1336, 0.9044], ["O", 0.1451, 0.1221, 0.9775], ["La", 0.5424, 0.2086, 0.2485], ["O", 0.0023, 0.8456, 0.4826], ["O", 0.9132, 0.6537, 0.5615], ["La", 0.0968, 0.7363, 0.6818], ["O", 0.1043, 0.4203, 0.7794], ["O", 0.9257, 0.2593, 0.6506], ["O", 0.2422, 0.7953, 0.5358], ["O", 0.398, 0.6464, 0.9823], ["O", 0.7479, 0.7069, 0.7197], ["Si", 0.7787, 0.8505, 0.7453], ["Si", 0.8982, 0.2426, 0.2902], ["Si", 0.8024, 0.6029, 0.6349], ["O", 0.4074, 0.3605, 0.3079], ["O", 0.2982, 0.4988, 0.7974], ["O", 0.2359, 0.6078, 0.1554], ["O", 0.6523, 0.5331, 0.9796], ["O", 0.2273, 0.2152, 0.3758], ["La", 0.571, 0.9354, 0.4627], ["Si", 0.6171, 0.4383, 0.607], ["La", 0.9801, 0.9681, 0.9018], ["O", 0.524, 0.1956, 0.7634], ["O", 0.8531, 0.4867, 0.6995], ["O", 0.3296, 0.9866, 0.6328], ["O", 0.9695, 0.958, 0.137], ["O", 0.97, 0.2239, 0.1657], ["O", 0.33, 0.2589, 0.9493], ["O", 0.7218, 0.5899, 0.1906], ["O", 0.7499, 0.8379, 0.172], ["O", 0.1708, 0.5601, 0.6049], ["O", 0.427, 0.8564, 0.1178], ["La", 0.9535, 0.2901, 0.9616], ["La", 0.9065, 0.0131, 0.5326], ["La", 0.4281, 0.2262, 0.5875], ["Si", 0.7232, 0.4831, 0.0957], ["O", 0.1764, 0.4342, 0.342], ["O", 0.6899, 0.5573, 0.5553], ["O", 0.7635, 0.1968, 0.2763], ["O", 0.9235, 0.3722, 0.3452], ["O", 0.3864, 0.4397, 0.0667], ["O", 0.7103, 0.33, 0.6112], ["La", 0.6019, 0.7352, 0.0711], ["La", 0.5736, 0.0196, 0.8551], ["O", 0.1562, 0.8701, 0.2297], ["La", 0.5821, 0.3268, 0.9128], ["O", 0.8498, 0.709, 0.3509], ["Si", 0.2692, 0.3339, 0.3066], ["Si", 0.4327, 0.9556, 0.2204], ["O", 0.5659, 0.4649, 0.7358], ["O", 0.6237, 0.7489, 0.3501], ["O", 0.5298, 0.8157, 0.8854], ["O", 0.0683, 0.6469, 0.3826]]}, "structure_after_r2scan": {"lattice_angstrom": [[11.339, -0.124, 0.318], [-0.124, 11.433, 0.123], [0.318, 0.123, 11.312]], "sites_fractional": [["La", 0.0719, 0.3094, 0.4965], ["La", 0.2635, 0.7231, 0.333], ["La", 0.7866, 0.0402, 0.1582], ["Si", 0.1994, 0.4439, 0.6897], ["Si", 0.2774, 0.354, 0.0375], ["O", 0.7113, 0.9407, 0.666], ["O", 0.4022, 0.8778, 0.3315], ["La", 0.5877, 0.5341, 0.3286], ["O", 0.53, 0.4055, 0.5072], ["O", 0.9674, 0.1517, 0.3863], ["O", 0.3629, 0.0677, 0.1969], ["O", 0.1608, 0.4322, 0.0088], ["O", 0.8604, 0.1019, 0.9671], ["La", 0.151, 0.088, 0.2214], ["O", 0.2558, 0.3444, 0.6118], ["O", 0.2427, 0.1456, 0.7546], ["O", 0.6438, 0.3903, 0.1618], ["O", 0.1128, 0.8461, 0.9978], ["Si", 0.0628, 0.837, 0.1364], ["O", 0.0886, 0.625, 0.8805], ["Si", 0.7499, 0.7983, 0.3112], ["O", 0.2433, 0.2889, 0.1616], ["La", 0.0257, 0.5278, 0.2079], ["O", 0.7558, 0.868, 0.8939], ["Si", 0.1904, 0.0392, 0.673], ["O", 0.2984, 0.7737, 0.7517], ["Si", 0.3771, 0.583, 0.0936], ["Si", 0.3296, 0.8366, 0.6215], ["O", 0.7832, 0.3153, 0.8445], ["O", 0.4629, 0.798, 0.5879], ["O", 0.913, 0.858, 0.7204], ["O", 0.9995, 0.7136, 0.1577], ["O", 0.1038, 0.0917, 0.5797], ["O", 0.5178, 0.1313, 0.4567], ["O", 0.5782, 0.0068, 0.2469], ["Si", 0.1521, 0.5053, 0.8815], ["Si", 0.9607, 0.7215, 0.4333], ["O", 0.773, 0.9226, 0.3817], ["O", 0.3515, 0.0339, 0.9201], ["O", 0.6007, 0.1654, 0.0328], ["Si", 0.8224, 0.3504, 0.7089], ["O", 0.8716, 0.4383, 0.0736], ["O", 0.4637, 0.6169, 0.1969], ["O", 0.1284, 0.9387, 0.7569], ["La", 0.4878, 0.6667, 0.7584], ["La", 0.3137, 0.8328, 0.9612], ["Si", 0.2601, 0.1364, 0.8984], ["O", 0.1332, 0.1264, 0.9716], ["La", 0.546, 0.2139, 0.2526], ["O", 0.0032, 0.8501, 0.468], ["O", 0.9081, 0.663, 0.5636], ["La", 0.0863, 0.724, 0.6899], ["O", 0.0976, 0.3987, 0.8007], ["O", 0.9292, 0.2765, 0.6549], ["O", 0.2347, 0.781, 0.5371], ["O", 0.4253, 0.6493, 0.9718], ["O", 0.7321, 0.706, 0.7224], ["Si", 0.7708, 0.8458, 0.7517], ["Si", 0.8999, 0.2429, 0.2965], ["Si", 0.7955, 0.6064, 0.6384], ["O", 0.412, 0.3673, 0.3011], ["O", 0.2785, 0.5088, 0.7947], ["O", 0.247, 0.6245, 0.1347], ["O", 0.6737, 0.5308, 0.9754], ["O", 0.2251, 0.2219, 0.3731], ["La", 0.5673, 0.938, 0.4592], ["Si", 0.6164, 0.4379, 0.6083], ["La", 0.9748, 0.9545, 0.9072], ["O", 0.5272, 0.1918, 0.7766], ["O", 0.8455, 0.4959, 0.7086], ["O", 0.3178, 0.9819, 0.6184], ["O", 0.9825, 0.9547, 0.1476], ["O", 0.9679, 0.2153, 0.168], ["O", 0.3189, 0.2663, 0.9345], ["O", 0.7322, 0.5958, 0.1822], ["O", 0.7497, 0.8353, 0.1715], ["O", 0.1341, 0.5368, 0.6124], ["O", 0.4675, 0.877, 0.0962], ["La", 0.9513, 0.2777, 0.9629], ["La", 0.9065, 0.0058, 0.5348], ["La", 0.4306, 0.225, 0.6051], ["Si", 0.7373, 0.4854, 0.0943], ["O", 0.1857, 0.4431, 0.3275], ["O", 0.6895, 0.5592, 0.5577], ["O", 0.7631, 0.1996, 0.2904], ["O", 0.93, 0.3725, 0.3431], ["O", 0.3873, 0.4429, 0.0534], ["O", 0.7113, 0.3353, 0.6228], ["La", 0.6279, 0.7341, 0.0416], ["La", 0.5749, 0.0306, 0.8821], ["O", 0.1768, 0.868, 0.2151], ["La", 0.5799, 0.3371, 0.9205], ["O", 0.8506, 0.7088, 0.3512], ["Si", 0.2739, 0.3383, 0.2995], ["Si", 0.4468, 0.9559, 0.2138], ["O", 0.5511, 0.4647, 0.7345], ["O", 0.6242, 0.742, 0.3607], ["O", 0.5238, 0.827, 0.8589], ["O", 0.0671, 0.6452, 0.3819]]}, "run_times": ["r²SCAN and HSE06 on the channel's crystal in our DFT code (8 atoms): 40 s on 16 vCPUs (AMD EPYC).", "melt, quench and vibrations of the glass with PET-MAD, 6 runs (99 atoms): 2,179 to 2,580 s each on 4 vCPUs (AMD EPYC).", "r²SCAN relaxation of the glass in our DFT code, 6 runs (99 atoms): 121 to 336 s each on 16 vCPUs (AMD EPYC, Intel Xeon).", "levels of the glass in our DFT code, once with HSE06 and twice with dielectric-dependent PBE0, 6 runs (99 atoms): 197 to 767 s each on 16 vCPUs (AMD EPYC, Intel Xeon).", "melt and quench of the insulator on the channel with PET-MAD, 10 runs (225 atoms): 513 to 2,473 s each on 16 vCPUs (AMD EPYC, Intel Xeon).", "r²SCAN relaxation of the stack in our DFT code, 10 runs (225 atoms): 178 to 400 s each on 16 vCPUs (AMD EPYC, Intel Xeon)."]}